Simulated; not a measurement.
{"material": "amorphous SiO₂/largely crystalline HfO₂ with an oxide layer of 75% Ca and 25% Nb", "family": "dipole layers between amorphous silica and largely crystalline hafnia", "design": {"dopant": "Nb", "codopant": "Ca", "share": 75}, "added_cations_1e14_per_cm2": {"Ca": 5.44, "Nb": 1.81}, "method": "Learned potentials made this structure. NEP89 quenched the two films, and PET-MAD relaxed them, and then, with every mass set to 25 u, melted the middle of the stack at 5000 K, held it at 3200 K for 4.5 ps, cooled it to 1400 K in 9 ps and then to 100 K, and relaxed it. r²SCAN at 500 eV (PAW, Γ point, dipole correction) then relaxed it for up to 12 steps, towards 0.12 eV/Å. Atoms tagged 0 stayed where the potentials put them, and those tagged 2 moved as one body. The undoped stacks' and crystalline oxides' values were calculated beforehand in the DFT code, with the same PAW files. A threshold shift is the vacuum step of a blank, which is the same stack with a layer of HfO₂, less this stack's.", "check_against_measurements": "This method missed its check: for six elements, differences between mean shifts were 0.32 V off, where 0.25 was allowed and predicting no change gives 0.44. That supports a large change's direction, and not its size. The other quantities are unchecked. No measured shift was compared for Ca. No measured shift was compared for Nb.", "limits": "There is no silicon channel, gate metal or fixed charge, and the layer was put at the interface by hand. The potentials have no explicit long-range electrostatics. PET-MAD's energies favour large dipoles more than r²SCAN's do, so it probably exaggerates differences between layers. The slab's free faces can set its gap. The melt's height is fixed by an assumed volume for each oxide, which the added thickness mostly repeats.", "note": "This is one small glass. Its step scatters from glass to glass by 0.6 to 1.2 V, depending on the layer, so only the mean of many is a prediction. A state's shares are as the DFT code divides it among the atoms, and another division would give other shares.", "zero_of_the_shifts": "The blank only adds HfO₂ to HfO₂, which should shift nothing, yet its vacuum step lies 0.26 ± 0.05 V from that of the stack with no layer, for an unknown cause. So the zero of these shifts is unsure by about that much, and those from the blank were mostly more negative than the measured ones.", "threshold_shift_of_all_cells_V": {"mean": -0.777, "standard_error": 0.077, "cells": 128, "mean_from_the_stack_with_no_layer": -0.513}, "r2SCAN": {"vacuum_step_hafnia_less_silica_eV": -1.854, "slab_gap_eV": 3.217, "highest_filled_state_shares": {"O": 0.94, "Si": 0.0, "Hf": 0.04, "Nb": 0.0, "Ca": 0.01}, "lowest_empty_state_shares": {"O": 0.38, "Si": 0.0, "Hf": 0.25, "Nb": 0.36, "Ca": 0.01}, "threshold_shift_V": 0.751, "largest_force_left_eV_per_angstrom": 0.109, "dopants": {"Ca": {"effective_coordination_number": 4.92, "oxygen_bond_angstrom": 2.339, "share_of_its_oxygens_on_Si": 0.48, "share_of_its_oxygens_on_Hf": 0.57}, "Nb": {"effective_coordination_number": 4.36, "oxygen_bond_angstrom": 1.903, "share_of_its_oxygens_on_Si": 0.25, "share_of_its_oxygens_on_Hf": 0.5}}, "Si_O_Si_bridges": 42, "oxygens_on_one_Si": 12, "O_O_bonds": 0}, "structure_from_the_learned_potentials": {"cell_angstrom": [10.5, 10.5, 29.0], "elements": "O Si O Si O O Si Si O Si O Si O O O O Si O O O O Si Si O O O Si O O O O O Si O O O O Si O O O O Si O O Si Si Si O O O Si O O Si O O O O O O Si Si O O O O O Si Si Si Si O O O O O Hf O Hf O Hf O O O O Hf O O O Hf O O O Hf Hf O O O O O Hf O O O Hf O O O O O Hf Hf Hf Hf Hf Hf O O Hf O O O O Hf Hf O Hf O O Hf O Hf O O O O Hf Hf Hf O O O O O Nb Ca Ca Ca O Ca O O O Nb Ca O O O O O O Ca", "tags": "1100011110000011101010000110011010101000100101000000110010011111111111001212111211112212122112111112212212221221121221222122121222221111221212111111111111111111111", "positions_angstrom": [[9.797, 6.801, 12.529], [6.882, 2.412, 11.354], [5.775, 4.204, 5.689], [0.482, 7.724, 6.332], [7.397, 4.171, 7.699], [2.718, 3.938, 10.179], [5.632, 10.316, 11.016], [2.49, 7.681, 12.51], [6.209, 3.606, 12.2], [7.151, 4.893, 6.252], [1.87, 5.605, 8.568], [2.647, 4.184, 8.578], [4.549, 8.046, 6.59], [10.038, 4.964, 7.564], [6.939, 2.677, 9.775], [6.048, 5.963, 11.271], [5.914, 6.978, 10.048], [0.224, 9.252, 5.788], [7.372, 7.747, 9.972], [6.677, 8.81, 7.703], [5.769, 1.277, 11.71], [1.114, 0.074, 6.241], [10.056, 5.0, 5.933], [2.691, 8.866, 8.493], [0.391, 0.531, 7.609], [0.563, 4.48, 11.882], [2.214, 4.61, 11.586], [0.072, 7.45, 7.908], [1.223, 1.496, 5.459], [10.11, 5.941, 10.013], [0.512, 1.886, 12.213], [8.544, 4.627, 5.428], [3.375, 8.906, 9.99], [0.797, 4.043, 5.452], [2.802, 3.616, 12.706], [3.434, 2.932, 5.744], [6.832, 10.258, 9.918], [5.918, 7.465, 7.221], [4.088, 4.281, 7.843], [10.306, 6.548, 5.45], [1.485, 4.788, 14.744], [8.363, 1.619, 7.794], [0.286, 5.98, 8.588], [8.362, 2.036, 11.904], [2.669, 10.062, 6.294], [6.934, 5.078, 12.32], [9.507, 0.617, 8.416], [7.537, 9.067, 9.049], [5.611, 6.534, 8.514], [2.092, 7.518, 6.28], [8.942, 9.605, 8.521], [4.738, 3.371, 6.646], [9.398, 10.43, 12.591], [9.854, 1.026, 9.962], [7.131, 2.637, 8.184], [1.788, 3.089, 7.706], [8.402, 4.801, 11.668], [5.706, 2.26, 7.417], [6.842, 6.506, 6.284], [2.068, 1.908, 14.602], [4.177, 10.306, 10.277], [9.733, 1.165, 11.561], [9.147, 6.464, 17.575], [9.336, 7.55, 16.372], [2.436, 6.182, 11.812], [1.59, 8.265, 13.691], [6.911, 5.447, 13.873], [2.309, 8.652, 11.17], [5.004, 8.882, 13.524], [9.832, 5.582, 11.572], [1.808, 2.898, 6.068], [3.081, 8.616, 6.928], [5.807, 8.298, 14.783], [1.992, 9.038, 23.568], [9.647, 2.471, 18.614], [5.492, 9.035, 23.564], [0.008, 6.563, 18.511], [0.403, 8.133, 19.724], [1.273, 3.955, 17.306], [3.742, 2.638, 23.13], [1.972, 10.44, 19.963], [3.399, 2.885, 19.777], [7.148, 2.011, 14.568], [2.079, 5.153, 19.928], [3.745, 4.108, 21.739], [7.244, 4.106, 21.748], [7.107, 4.686, 18.929], [2.001, 6.594, 23.512], [3.696, 9.57, 17.16], [0.241, 4.11, 21.751], [7.241, 2.633, 23.134], [10.362, 0.02, 15.557], [5.741, 10.264, 19.905], [8.991, 6.594, 23.519], [3.683, 6.308, 19.128], [3.759, 9.649, 19.024], [4.021, 7.636, 13.105], [7.964, 9.926, 15.259], [8.922, 4.832, 19.94], [1.995, 3.786, 23.56], [7.246, 1.381, 21.548], [8.769, 1.002, 14.303], [3.75, 6.636, 21.554], [0.234, 1.384, 21.553], [4.434, 1.514, 15.906], [5.494, 5.225, 22.036], [0.239, 9.356, 21.754], [7.245, 6.634, 21.557], [3.251, 6.348, 17.06], [3.74, 9.356, 21.747], [8.99, 3.785, 23.568], [0.151, 4.22, 18.94], [0.222, 1.007, 19.417], [3.743, 7.887, 23.14], [5.14, 2.713, 17.196], [0.242, 7.889, 23.147], [8.992, 5.226, 22.044], [2.45, 7.932, 19.394], [5.493, 1.342, 23.5], [7.242, 7.886, 23.144], [3.741, 1.381, 21.548], [8.985, 8.19, 20.141], [7.244, 9.353, 21.75], [5.493, 6.592, 23.513], [9.17, 9.497, 16.787], [0.24, 2.638, 23.138], [1.482, 2.646, 19.62], [5.493, 10.47, 22.031], [0.244, 6.636, 21.562], [8.99, 9.037, 23.572], [1.99, 10.473, 22.037], [5.489, 3.784, 23.56], [7.087, 8.317, 19.6], [5.053, 7.912, 19.147], [6.766, 1.456, 17.354], [3.838, 4.074, 18.257], [1.99, 1.346, 23.504], [8.99, 10.473, 22.038], [7.159, 1.102, 19.234], [1.995, 5.226, 22.038], [6.265, 2.913, 19.384], [8.988, 1.343, 23.511], [4.044, 1.428, 18.682], [5.48, 5.425, 19.894], [7.674, 6.757, 18.312], [1.062, 3.055, 13.721], [8.026, 3.978, 15.366], [4.535, 2.18, 13.781], [9.907, 8.459, 13.756], [5.905, 9.226, 12.177], [2.44, 10.27, 15.341], [4.574, 7.849, 10.247], [8.917, 0.375, 20.016], [4.244, 10.246, 13.922], [2.565, 4.758, 16.275], [5.8, 10.243, 16.031], [9.115, 4.881, 17.292], [7.558, 9.58, 18.118], [6.44, 4.411, 17.042], [4.162, 4.083, 15.565], [0.087, 9.667, 18.347], [9.835, 2.792, 14.541], [5.337, 6.217, 15.269]]}, "structure_after_r2SCAN": {"cell_angstrom": [10.5, 10.5, 29.0], "elements": "O Si O Si O O Si Si O Si O Si O O O O Si O O O O Si Si O O O Si O O O O O Si O O O O Si O O O O Si O O Si Si Si O O O Si O O Si O O O O O O Si Si O O O O O Si Si Si Si O O O O O Hf O Hf O Hf O O O O Hf O O O Hf O O O Hf Hf O O O O O Hf O O O Hf O O O O O Hf Hf Hf Hf Hf Hf O O Hf O O O O Hf Hf O Hf O O Hf O Hf O O O O Hf Hf Hf O O O O O Nb Ca Ca Ca O Ca O O O Nb Ca O O O O O O Ca", "tags": "1100011110000011101010000110011010101000100101000000110010011111111111001212111211112212122112111112212212221221121221222122121222221111221212111111111111111111111", "positions_angstrom": [[9.846, 6.645, 12.587], [6.842, 2.425, 11.334], [5.775, 4.204, 5.689], [0.482, 7.724, 6.332], [7.397, 4.171, 7.699], [2.714, 3.898, 10.172], [5.589, 10.304, 11.013], [2.453, 7.59, 12.477], [6.136, 3.644, 12.105], [7.151, 4.893, 6.252], [1.87, 5.605, 8.568], [2.647, 4.184, 8.578], [4.549, 8.046, 6.59], [10.038, 4.964, 7.564], [6.945, 2.672, 9.765], [6.017, 6.006, 11.272], [5.924, 6.996, 10.034], [0.224, 9.252, 5.788], [7.394, 7.742, 9.966], [6.677, 8.81, 7.703], [5.741, 1.281, 11.674], [1.114, 0.074, 6.241], [10.056, 5.0, 5.933], [2.691, 8.866, 8.493], [0.391, 0.531, 7.609], [0.489, 4.327, 11.792], [2.144, 4.488, 11.587], [0.072, 7.45, 7.908], [1.223, 1.496, 5.459], [10.11, 5.947, 10.015], [0.364, 1.702, 12.37], [8.544, 4.627, 5.428], [3.355, 8.888, 9.987], [0.797, 4.043, 5.452], [2.681, 3.441, 12.689], [3.434, 2.932, 5.744], [6.781, 10.238, 9.904], [5.918, 7.465, 7.221], [4.088, 4.281, 7.843], [10.306, 6.548, 5.45], [1.348, 4.792, 14.61], [8.363, 1.619, 7.794], [0.286, 5.98, 8.588], [8.32, 2.013, 11.892], [2.669, 10.062, 6.294], [6.901, 5.089, 12.278], [9.507, 0.617, 8.416], [7.537, 9.067, 9.049], [5.611, 6.534, 8.514], [2.092, 7.518, 6.28], [8.942, 9.605, 8.521], [4.738, 3.371, 6.646], [9.171, 10.286, 12.38], [9.882, 1.071, 9.933], [7.131, 2.637, 8.184], [1.788, 3.089, 7.706], [8.35, 4.78, 11.603], [5.706, 2.26, 7.417], [6.842, 6.506, 6.284], [1.878, 1.912, 14.795], [4.106, 10.306, 10.328], [9.662, 1.066, 11.512], [8.866, 6.709, 17.445], [9.006, 7.74, 16.194], [2.39, 6.052, 11.887], [1.543, 8.232, 13.629], [6.891, 5.468, 13.826], [2.269, 8.522, 11.117], [4.919, 8.896, 13.507], [9.815, 5.497, 11.543], [1.808, 2.898, 6.068], [3.081, 8.616, 6.928], [5.698, 8.364, 14.803], [1.713, 9.325, 23.386], [9.416, 2.789, 18.439], [5.213, 9.323, 23.382], [-0.277, 6.89, 18.364], [0.135, 8.502, 19.537], [1.017, 4.301, 17.186], [3.464, 2.926, 22.948], [1.655, 10.658, 19.785], [3.183, 3.16, 19.592], [7.006, 2.214, 14.304], [1.822, 5.434, 19.749], [3.466, 4.395, 21.557], [6.966, 4.394, 21.566], [6.841, 4.918, 18.806], [1.722, 6.882, 23.33], [3.401, 9.785, 17.015], [-0.037, 4.398, 21.57], [6.963, 2.921, 22.953], [10.183, -0.109, 15.204], [5.456, 10.545, 19.726], [8.713, 6.881, 23.338], [3.41, 6.603, 18.931], [3.471, 9.921, 18.862], [3.987, 7.613, 13.069], [7.664, 10.251, 15.17], [8.65, 5.108, 19.787], [1.717, 4.074, 23.378], [6.967, 1.669, 21.366], [8.564, 1.132, 14.042], [3.472, 6.923, 21.372], [-0.044, 1.672, 21.372], [4.394, 1.687, 15.725], [5.216, 5.512, 21.854], [-0.039, 9.644, 21.572], [6.966, 6.922, 21.375], [3.048, 6.599, 16.858], [3.462, 9.643, 21.565], [8.711, 4.072, 23.386], [-0.065, 4.539, 18.814], [-0.046, 1.325, 19.22], [3.465, 8.174, 22.959], [4.919, 2.938, 17.014], [-0.037, 8.177, 22.966], [8.713, 5.513, 21.862], [2.164, 8.188, 19.208], [5.215, 1.629, 23.318], [6.964, 8.174, 22.962], [3.462, 1.668, 21.366], [8.715, 8.481, 19.968], [6.966, 9.641, 21.568], [5.215, 6.879, 23.332], [8.926, 9.692, 16.561], [-0.038, 2.925, 22.956], [1.266, 2.918, 19.486], [5.214, 10.757, 21.849], [-0.034, 6.924, 21.38], [8.711, 9.324, 23.39], [1.712, 10.76, 21.855], [5.211, 4.071, 23.379], [6.816, 8.574, 19.428], [4.77, 8.18, 18.988], [6.621, 1.769, 17.196], [3.543, 4.31, 18.021], [1.712, 1.633, 23.323], [8.712, 10.761, 21.856], [6.901, 1.351, 19.067], [1.716, 5.514, 21.856], [5.939, 3.151, 19.24], [8.71, 1.63, 23.329], [3.762, 1.674, 18.491], [5.184, 5.666, 19.71], [7.386, 6.994, 18.169], [0.948, 2.995, 13.786], [7.926, 4.016, 15.353], [4.532, 2.21, 13.625], [9.823, 8.454, 13.616], [5.872, 9.24, 12.196], [2.159, 10.13, 15.082], [4.605, 7.894, 10.225], [8.662, 0.67, 19.839], [4.108, 10.245, 13.847], [2.409, 4.955, 16.157], [5.555, 10.345, 16.015], [8.876, 5.129, 17.191], [7.278, 9.82, 17.95], [6.231, 4.647, 16.911], [4.002, 4.26, 15.441], [-0.212, 9.992, 18.134], [9.686, 2.794, 14.569], [5.338, 6.255, 15.258]]}, "run_times": ["melt and quench of 2 cells with the learned potential PET-MAD, 64 runs (163 atoms): 3,437 to 7,328 s each on 4 vCPUs (AMD EPYC).", "r²SCAN relaxation, 128 runs (163 atoms): 124 to 927 s each on 16 vCPUs (AMD EPYC, Intel Xeon).", "HSE06 single point, 4 runs (163 atoms): 582 to 1,084 s each on 16 vCPUs (AMD EPYC, Intel Xeon)."]}